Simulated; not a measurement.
{"formula": "La3SbO3", "space_group": "C2/m", "property": "dielectric response", "method": {"name": "r²SCAN perturbation theory, at 0 K", "program": "dft", "known_error": "In our tests against measurements, in r²SCAN, electronic permittivities of main-group and closed-shell compounds were typically 4% too high (65 crystals), and static ones from 20 to 40 were 16% off (20, mostly measured at room temperature)."}, "notes": ["In our tests on crystals that have gaps under 1.5 eV and no Pb or Bi, the electronic permittivity was up to 40% off.", "The indices and the reflectance, at normal incidence, hold well below the gap and above the vibrations, and the polarisability is by Clausius and Mossotti's relation. A single permittivity is a mean over directions, and the single index and the reflectance follow from the mean electronic permittivity. The principal indices are listed lowest first, and the birefringence is their spread.", "Tensors have x along a and y in the plane of a and b, and a Born tensor is that of the atom at its site's listed position, with a row for each direction of the field. An element's sites are numbered in the structure's order.", "The listed frequencies are harmonic, at Γ and transverse, with each degenerate set given once. Stability away from Γ wasn't calculated.", "The values leave out spin–orbit coupling."], "caution": "Some of these results are doubtful; see the notes after them.", "values": {"static_permittivity": 27.2, "electronic_permittivity": 8.02, "ionic_permittivity": 19.2, "refractive_index": 2.83, "principal_refractive_indices": [2.57, 2.711, 3.179], "birefringence": 0.608, "reflectance_below_the_gap": 0.229, "electronic_polarisability_Å3_per_formula_unit": 26.0, "static_permittivity_tensor": [[23.0, 0, 0.9], [0, 31.0, 0], [0.9, 0, 27.6]], "electronic_permittivity_tensor": [[6.62, 0, 0.11], [0, 10.1, 0], [0.11, 0, 7.33]], "born_charges_e": [{"site": "La1", "mean": 4.15, "tensor": [[4.63, 0, 0], [0, 4.57, 0], [0.09, 0, 3.25]]}, {"site": "La2", "mean": 4.42, "tensor": [[3.35, 0, 0.55], [0, 4.85, 0], [0.57, 0, 5.04]]}, {"site": "La3", "mean": 4.39, "tensor": [[4.64, 0, -0.74], [0, 4.72, 0], [-0.5, 0, 3.8]]}, {"site": "Sb", "mean": -3.2, "tensor": [[-2.49, 0, -0.08], [0, -4.31, 0], [-0.07, 0, -2.8]]}, {"site": "O1", "mean": -3.19, "tensor": [[-4.22, 0, -0.32], [0, -3.28, 0], [-0.43, 0, -2.07]]}, {"site": "O2", "mean": -3.16, "tensor": [[-3.9, 0, 0.45], [0, -3.13, 0], [0.32, 0, -2.46]]}, {"site": "O3", "mean": -3.4, "tensor": [[-2.02, 0, 0.14], [0, -3.43, 0], [0.02, 0, -4.75]]}], "infrared_active_frequencies_cm-1": [70, 74, 90, 95, 99, 103, 124, 137, 147, 206, 219, 286, 293, 319, 325, 376, 410, 460], "permittivity_that_each_adds": [0.01, 0.21, 3.85, 1.99, 2.46, 0.12, 0.77, 0.81, 0.9, 1.44, 0.7, 2.72, 0.1, 1.53, 0.16, 0.96, 0.33, 0.13], "other_optical_frequencies_cm-1": [47, 67, 84, 86, 97, 105, 107, 111, 114, 136, 152, 176, 238, 265, 295, 307, 314, 327, 370, 409, 467], "highest_polar_longitudinal_frequency_cm-1": 520}, "structure": {"cell": {"a": 13.893, "b": 4.123, "c": 12.379, "beta": 118.66}, "sites": [["La", "4i", 0.1192, 0, 0.4442], ["La", "4i", 0.1279, 0, 0.8989], ["La", "4i", 0.3462, 0, 0.7933], ["Sb", "4i", 0.377, 0, 0.317], ["O", "4i", 0.064, 0, 0.2024], ["O", "4i", 0.3104, 0, 0.589], ["O", "4i", 0.3392, 0, 0.9883]], "relaxed_in": "r²SCAN", "starting_structure": "a measured one from the Crystallography Open Database"}, "ground_state": {"method": "r²SCAN", "program": "dft", "energy_above_hull_meV_per_atom": 0, "magnetic_order": "none"}, "notes_on_the_results": {"notes": ["The k-mesh may be coarse for the vibrations. It wasn't refined further, since a small error in their forces would change the static permittivity by under 4%.", "The least direct gap is only 1.11 eV in r²SCAN, whose gaps are usually too narrow, so the electronic permittivity and the figures that follow from it may be too large. In our tests r²SCAN's ε∞ was 7% above measurement in GaAs, but 29% in Cu₂O, whose band edge has d states.", "Of the 19.2 that the ions add to the mean permittivity, 3.85 comes from the vibration at 90 cm⁻¹ (kinetic energy 76% Sb and 23% La), 2.72 from that at 286 cm⁻¹ (92% O) and 2.46 from that at 99 cm⁻¹ (51% Sb and 39% La). The lowest vibration that adds 0.1 or more is at 74 cm⁻¹ (95% La), and adds 0.21. The polar vibrations' mean frequency, weighted by what each adds and taken over inverse squares, is 124 cm⁻¹.", "The lowest optical vibration's kinetic energy is 75% La and 22% Sb, and the highest one's 98% O.", "The structure's symmetry forbids piezoelectricity.", "The remaining notes are on the crystal's structure and ground state.", "At its size, the gap in r²SCAN is typically 20 to 40% too narrow, by our tests, and can be under half the real one."]}, "run_times": {"this_property": ["r²SCAN DFPT Γ-point phonons, permittivity and Born charges with their ground state (14 atoms, 80 k-points, 405-point k-mesh for the density and further k-points of its own for the field's response): 3.0 min on 16 vCPUs (AMD EPYC)."]}}